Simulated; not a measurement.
{"formula": "MoAs2", "space_group": "C2/m", "property": "electric field gradients and quadrupole couplings", "method": {"name": "r²SCAN", "program": "dft", "known_error": "In our tests on 74 crystals, 83 quadrupole couplings of various elements lay typically 10% from the measured ones, and within 25% four times in five, though small ones can be far off."}, "notes": ["The gradients are for atoms at rest. Vzz is the tensor's principal value of largest size. A coupling is the size of eQVzz/h, for the isotope's tabulated quadrupole moment Q (Stone, IAEA, INDC(NDS)-0833, 2021). A site's number counts its element's sites in the structure's order."], "caution": "Some of these results are doubtful; see the notes after them.", "structure": {"cell": {"a": 9.066, "b": 3.328, "c": 7.74, "beta": 119.33}, "sites": [["Mo", "4i", 0.1542, 0, 0.2022], ["As", "4i", 0.1457, 0, 0.5316], ["As", "4i", 0.4031, 0, 0.1049]], "relaxed_in": "r²SCAN", "starting_structure": "a calculated one from the Alexandria database"}, "values": {"sites": {"Mo": {"Vzz_1e21_V_per_m2": 5.57, "asymmetry": 0.81, "isotope": "95Mo", "quadrupole_coupling_size_MHz": 2.96, "highest_NQR_line_MHz": 0.808}, "As1": {"Vzz_1e21_V_per_m2": -15.7, "asymmetry": 0.74, "Vzz_axis": "at 79° to its shortest bond (to As)", "isotope": "75As", "quadrupole_coupling_size_MHz": 118, "highest_NQR_line_MHz": 64.3}, "As2": {"Vzz_1e21_V_per_m2": -4.64, "asymmetry": 0.42, "Vzz_axis": "along its bonds to As and Mo", "isotope": "75As", "quadrupole_coupling_size_MHz": 34.9, "highest_NQR_line_MHz": 18.0}}}, "ground_state": {"method": "r²SCAN", "program": "dft", "energy_above_hull_meV_per_atom": 0, "magnetic_order": "none"}, "notes_on_the_results": {"notes": ["By Löwdin's projections, As1's p orbital along the axis of Vzz holds 1.26 electrons, and the two across it 1.04 each on average; As2's p orbital along the axis of Vzz holds 1.17 electrons, and the two across it 1.11 each on average. These counts move charge from anions to cations, so they compare only between sites with like neighbours, and to about 0.03 electron. In our tests such counts followed large changes of a gradient, but not always those of about 10%.", "At Mo, a coarser mesh of k-points may change the gradient by up to a quarter, or by 0.04 × 10²¹ V/m² where it is small.", "Where the asymmetry is near 1, Vzz's sign and axis say little.", "The remaining notes are on the crystal's structure and ground state.", "Learned potentials relaxed some other structures of this formula and put them higher, and DFT didn't calculate them, so one may still be lower."]}, "run_times": {"this_property": ["r²SCAN single point with electric field gradients, 2 runs (6 atoms): 14 s (1,920 k-points) and 25 s (4,320 k-points) on 16 vCPUs (AMD EPYC).", "r²SCAN single point (6 atoms, 900 k-points): 25 s on 4 vCPUs (AMD EPYC).", "Together these used 12 vCPU-minutes."]}}